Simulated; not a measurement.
{"formula": "LaAu2O4", "space_group": "C2/c", "property": "Mössbauer parameters", "of": {"nucleus": "197Au"}, "method": {"name": "r²SCAN", "program": "dft", "known_error": "Those of linear gold(I) were 11 to 38% too small, and those of square-planar gold(III) up to 1.9 mm/s off, most of all where the measured one is near zero. These runs use the DFT code's usual PAW data, as the ground state did."}, "notes": ["The hyperfine field rests on the calculated magnetic order, leaves out its orbital and dipolar parts, which can be as large, and isn't given as a value. It has hardly been tested at this nucleus, and may be several times off.", "Spin–orbit coupling is left out, which can move the gradients at and beside Au. In our tests it moved some heavy elements' by next to nothing, and Bi's in Bi₂Se₃ by over half.", "The gradients are those of the magnetic state, whose order, uneven filling of the orbitals or slight distortion can give a site a gradient or an asymmetry that the structure's symmetry forbids.", "Where the asymmetry is near 1, the signs and Vzz's axis say little.", "The line was fitted to shifts from −1.47 to +2.45 mm/s, so one outside that range may be further off.", "The remaining notes are on the crystal's structure and ground state.", "r²SCAN can choose the wrong magnetic order, or give one to a crystal that really has none."], "caution": "The crystal's structure or ground state is in some doubt; see the notes after the results.", "structure": {"cell": {"a": 8.596, "b": 10.336, "c": 6.106, "beta": 133.32}, "sites": [["La", "4e", 0, 0.3755, 0.25], ["Au", "4a", 0, 0, 0], ["Au", "4c", 0.25, 0.25, 0], ["O", "8f", 0.1666, 0.1796, 0.2147], ["O", "8f", 0.1952, 0.4239, 0.0872]], "relaxed_in": "r²SCAN", "starting_structure": "a guess, made by putting other elements into another crystal's structure, and relaxing or resizing it with learned potentials"}, "values": {"sites": {"Au1": {"isomer_shift_mm_per_s": null, "quadrupole_splitting_mm_per_s": 2.04, "Vzz_1e21_V_per_m2": 18.5, "asymmetry": 0.51, "Vzz_axis": "at 89° to its shortest bond (to O)", "contact_hyperfine_field_T": null}, "Au2": {"isomer_shift_mm_per_s": null, "quadrupole_splitting_mm_per_s": 1.36, "Vzz_1e21_V_per_m2": 11.3, "asymmetry": 0.92, "Vzz_axis": "at 90° to its shortest bond (to O)", "contact_hyperfine_field_T": null}}}, "ground_state": {"method": "r²SCAN", "program": "dft", "energy_above_hull_meV_per_atom": 56, "magnetic_order": "antiferromagnetic"}, "notes_on_the_results": {"notes": ["The parameters are for atoms at rest. Velocities are for the γ ray of 77.3 keV. The splitting has the sign of eQVzz, for the ground level's tabulated quadrupole moment Q of +547 mb (Stone, IAEA, INDC(NDS)-0833, 2021). A site's number counts its element's sites in the structure's order.", "At Au1 the isomer shift comes out as −1.75 mm/s.", "At Au1 the calculation gives a contact hyperfine field of size 136.0 T.", "At Au2 the isomer shift comes out as +1.16 mm/s.", "At Au2 the calculation gives a contact hyperfine field of size 1.4 T.", "By Löwdin's projections in the DFT code, Au1's d orbitals hold 9.33 electrons, and dxy + dx²−y² − (dxz + dyz)/2 − dz² is −0.38, with z along the axis of Vzz; Au2's d orbitals hold 9.03 electrons, and dxy + dx²−y² − (dxz + dyz)/2 − dz² is −0.65, with z along the axis of Vzz. These counts move charge from anions to cations, so they compare only between sites with like neighbours, and to about 0.03 electron. A positive imbalance makes Vzz more positive, but uneven p orbitals, which aren't counted, often outweigh it.", "The isomer shift is against a source in Pt, from the density at the nucleus by a straight line that is fitted to the measured shifts of 12 sites. It misses those by nearly a fifth of their range, so the shift isn't given as a value.", "The remaining notes are on the crystal's structure and ground state.", "Without a U, the gap in r²SCAN of a compound with moments on an open d shell can be several times too narrow."]}, "run_times": {"this_property": ["r²SCAN single point with electric field gradients (14 atoms, 192 k-points, spin-polarised): 1.9 min on 4 vCPUs (Intel Xeon).", "r²SCAN single point (14 atoms, 192 k-points, spin-polarised): 44 s on 16 vCPUs (AMD EPYC).", "Together these used 19 vCPU-minutes."]}}